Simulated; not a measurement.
{"formula": "NbSbO4", "space_group": "Pna2_1", "property": "orbital make-up of the electronic states", "method": {"name": "r²SCAN, with Löwdin's projections of the states", "program": "our DFT code", "known_error": "In our tests on 61 crystals, our DFT code and VASP agreed within 0.05 eV on a centre and 1 point on a share nine times in ten, but another choice of orbitals often changes a share by 10 to 60% of itself, and typically moves a centre by 0.1 eV, or by 0.3 for an early metal's d and 0.7 for a metal's p."}, "notes": ["Our DFT code projects the states on free atoms' orbitals, made orthogonal by Löwdin's method, and our own script averages over energy, so counts and shares are approximate.", "A shell's centre is the mean energy of the middle 80% of its filled states, over all its element's atoms, and its marks are the means around their 10% and 90% points. Its count includes its share of the bonds, so a formally empty shell has one too.", "What a shell has below the lowest energy that is counted, as in the 2s bands of N, O and F, is left out, so its count can be short.", "Energies are from the valence-band top, and states are counted down to −12 eV, or −17 for Sb 5s. A shell may have gaps between its marks, so its centre is a mean and needn't be a level. Weight in a distant band can pull a mark far out, and the centre too.", "The shares of the highest filled and the lowest empty state are means over any states that are degenerate with them. Those within 0.3 eV can differ, since a flatter band nearby can outweigh that state.", "The rest of the states lies in shells that aren't named, such as most elements' outer s, or in no orbital, as between the atoms. Most metals' empty p shells aren't projected on, so their neighbours' counts and shares take in part of that weight.", "These states are calculated without spin–orbit coupling, which would split Sb 5p.", "The remaining notes are on the crystal's structure and ground state.", "The gap in r²SCAN is typically 20 to 30% too narrow, by our tests."], "structure": {"cell": {"a": 5.566, "b": 4.928, "c": 11.918}, "sites": [["Nb", "4a", 0.1063, 0.0142, 0], ["Sb", "4a", 0.0414, 0.4526, 0.2531], ["O", "4a", 0.0771, 0.702, 0.4358], ["O", "4a", 0.1391, 0.2183, 0.5369], ["O", "4a", 0.1467, 0.8344, 0.8356], ["O", "4a", 0.1723, 0.1667, 0.146]], "relaxed_in": "r²SCAN", "starting_structure": "a measured one from the Crystallography Open Database"}, "values": {"filled_shells": {"Nb 4d": {"electrons_per_atom": 2.5, "centre_eV": -4.02, "lower_mark_eV": -5.7, "upper_mark_eV": -2.0}, "Sb 5s": {"electrons_per_atom": 1.6, "centre_eV": -5.85, "lower_mark_eV": -9.2, "upper_mark_eV": -0.5}, "Sb 5p": {"electrons_per_atom": 1.4, "centre_eV": -3.66, "lower_mark_eV": -5.7, "upper_mark_eV": -0.6}, "O 2p": {"electrons_per_atom": 4.9, "centre_eV": -2.96, "lower_mark_eV": -5.7, "upper_mark_eV": -1.0}}, "shares_within_0.3_eV_of_the_valence_band_top_percent": {"O 2p": 58, "Sb 5s": 21, "Sb 5p": 15, "Nb 4d": 3, "the rest": 2}, "shares_within_0.3_eV_of_the_conduction_band_bottom_percent": {"Nb 4d": 73, "O 2p": 13, "Sb 5p": 10, "the rest": 4}, "shares_of_the_highest_filled_state_percent": {"O 2p": 57, "Sb 5s": 23, "Sb 5p": 15, "Nb 4d": 3, "the rest": 2}, "shares_of_the_lowest_empty_state_percent": {"Nb 4d": 70, "Sb 5p": 14, "O 2p": 11, "Sb 5s": 1, "the rest": 5}}, "ground_state": {"method": "r²SCAN", "program": "our DFT code", "energy_above_hull_meV_per_atom": 0, "magnetic_order": "none"}, "run_times": {"this_property": ["Our DFT code, r²SCAN single point with density of states (24 atoms, 75 k-points, 550-point k-mesh for the density of states): 53 s on 16 vCPUs (AMD EPYC)."]}}